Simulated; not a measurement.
{"formula": "LaYMg6", "space_group": "P-6m2", "property": "relaxed structure and formation energy", "method": {"name": "r²SCAN", "program": "dft", "known_error": "On alloys and other crystals with few anions or none in our tests, it missed measured formation enthalpies by 0.05 eV per atom and volumes by 1.5% on average. Its competing phases and elements may have used any of our builds. Put on one zero, their energies agreed within 0.13 meV per atom in nine of ten, but about one magnetic run in fifty ended in another state."}, "notes": ["A learned potential took the relaxation's first steps, and DFT finished it. No distortion of lower symmetry was looked for, except any that an order of spins or orbitals brings, so the crystal may be unstable against one.", "The hull is built from a list of measured and predicted phases of these elements, in the same method. Most of those were relaxed by a learned potential and then loosely by DFT, which in a few left the potential's cell as it was.", "In our tests the cohesive energies of 22 transition metals missed by 0.4 eV per atom on average, and a compound carries its elements' errors in proportion.", "The states at the Fermi level are averaged over about 0.1 eV.", "A label such as Mg1 counts that element's sites, in the structure's order.", "The formation energy is relative to double hcp La, hcp Y (ferromagnetic in r²SCAN, unlike the real metal; the moments lower that metal by about 40 meV per Y atom) and hcp Mg.", "The relaxed crystal is itself among the listed phases, one from the Materials Project."], "values": {"formation_energy_eV_per_atom": -0.085, "energy_above_hull_meV_per_atom": 40, "cohesive_energy_eV_per_atom": 2.37, "band_gap_eV": 0.0, "states_at_fermi_level_per_eV_per_atom": 0.84, "unenhanced_sommerfeld_coefficient_mJ_per_K2_per_mol_of_atoms": 1.98, "density_g_per_cm3": 2.95, "volume_Å3_per_atom": 26.25, "magnetic_order": "none", "dimensions_of_bonding": 3, "is_polar": false, "nearest_neighbours_Å": {"Mg–Mg": 3.23, "Y–Mg": 3.3, "La–Mg": 3.33}, "neighbours": {"La": "12 Mg (6 at 3.33 and 6 at 3.41 Å) [anticuboctahedron]", "Y": "12 Mg (6 at 3.30 and 6 at 3.41 Å) [anticuboctahedron]", "Mg1": "8 Mg (4 at 3.23, 2 at 3.32 and 2 at 3.50 Å), 2 Y at 3.30 Å and 2 La at 3.41 Å [anticuboctahedron]", "Mg2": "8 Mg (4 at 3.23, 2 at 3.24 and 2 at 3.58 Å), 2 La at 3.33 Å and 2 Y at 3.41 Å [anticuboctahedron]"}, "lowest_mixture_of_other_formulas": [{"formula": "LaMg3", "space_group": "Fm-3m", "share_of_atoms": 0.5, "formation_energy_eV_per_atom": -0.152, "structure_is_from": "the Materials Project"}, {"formula": "YMg3", "space_group": "Fm-3m", "share_of_atoms": 0.5, "formation_energy_eV_per_atom": -0.097, "structure_is_from": "the Materials Project"}], "energy_above_that_mixture_meV_per_atom": 40}, "structure": {"cell": {"a": 6.813, "c": 5.223}, "sites": [["La", "1a", 0, 0, 0], ["Y", "1d", "1/3", "2/3", 0.5], ["Mg", "3j", 0.5044, 0.4956, 0], ["Mg", "3k", 0.8251, 0.1749, 0.5]], "relaxed_in": "r²SCAN", "before_relaxation": {"source": "a calculated one from the Alexandria database", "space_group": "P-6m2", "cell": {"a": 6.801, "c": 5.235}, "sites": [["La", "1a", 0, 0, 0], ["Y", "1d", "1/3", "2/3", 0.5], ["Mg", "3j", 0.5024, 0.4976, 0], ["Mg", "3k", 0.8266, 0.1734, 0.5]]}}, "notes_on_the_results": {"notes": ["Another structure of this formula, one from the Materials Project in space group R-3m, lies 36 meV per atom below the crystal. That structure has a formation energy of −0.121 eV per atom and 25.3 Å³ per atom, and is listed with 8 atoms in its primitive cell. On its own mesh of k-points, that structure's gap is zero in r²SCAN.", "No lower state came from starting with parallel or opposed spins."]}, "run_times": {"relaxation_and_ground_state": ["The learned potential PET-MAD, first guess at the structure, which DFT may not use (8 atoms): 12 s on 4 vCPUs (AMD EPYC).", "r²SCAN single point, 9 runs: from 10 s (8 atoms, 175 k-points, light settings) to 45 s (16 atoms, 100 k-points, spin-polarised, light settings) on 4 vCPUs (Intel Xeon), summing to 3.0 min.", "r²SCAN single point, 2 runs (16 atoms, spin-polarised, light settings): 27 s (144 k-points) and 27 s (126 k-points) on 16 vCPUs (Intel Xeon).", "r²SCAN relaxation (8 atoms, 252 k-points, 5 steps): 28 s on 4 vCPUs (Intel Xeon).", "r²SCAN single point with band energies (8 atoms, 288 k-points, bands at 116 k-points): 6 s on 16 vCPUs (AMD EPYC).", "Together these used 31 vCPU-minutes."]}}